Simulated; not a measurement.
{"title": "Selective deposition: RuO₄ [ruthenium tetroxide] on a layer of the inhibitor IMe [1,3-dimethylimidazol-2-ylidene] on bare TiN(100)", "layer": {"each_molecule_binds_by": "IMe → C₅H₇N₂* + ½ H₂", "molecules_in_the_full_cell": 6, "molecules_per_nm2": 3.4, "note": "The layer is taken as given here, whether or not it would form and last at a process's temperature."}, "notation": "A star marks what is bound to the surface, and an inhibitor's group is written as its formula in square brackets.", "series": [{"series": "Selective deposition: RuO₄ [ruthenium tetroxide] on a layer of IMe [1,3-dimethylimidazol-2-ylidene] on each surface", "what_changes": "the surface"}, {"series": "Selective deposition: each precursor on a layer of IMe [1,3-dimethylimidazol-2-ylidene] on bare TiN(100)", "what_changes": "the precursor"}, {"series": "Selective deposition: RuO₄ [ruthenium tetroxide] on a layer of each inhibitor on bare TiN(100)", "what_changes": "the inhibitor"}], "method": {"slab": "The slab was cut from the bulk crystal, with 4 atomic layers. The lowest 2 are held at the bulk's places. Its pattern was then repeated in a wider cell. Learned potentials proposed the layer's packing. For this record DFT relaxed all but the 80 held atoms of the slab's 244 (Ti₈₀C₃₀H₄₂N₉₂), in a periodic cell of 13.36 by 13.36 Å at 90° (1.78 nm²) that is 25 Å high. Those atoms and that height are the full layer's.", "dft": "Plane-wave PAW DFT, with a cutoff of 540 eV (around which the plane waves fade out), a 2×2 mesh of k-points shifted from Γ by 0.5 and 0.5 of a step, Gaussian smearing of 0.2 eV and a dipole correction. Each gas is one molecule in a box, at the same cutoff. Structures were converged on r²SCAN+rVV10's own forces, to 0.05 eV/Å, or at worst 0.1, unless a doubt says otherwise, by our optimiser, in which a learned potential only chooses the next point. Each energy is then a single point with a search for lower electronic states, magnetic ones included. The values in optB88-vdW and rev-vdW-DF2 are such single points on r²SCAN+rVV10's structures, and not those methods' own minima or saddles.", "search": "The structures were proposed by the potential PET-MAD (PET-MAD-S 1.6, learned from r²SCAN without spin), with D3(BJ) added. For binding, the whole precursor was dropped on the layer from up to 22 starts, and the lowest were briefly annealed with the layer. A reaction's own start counts as bound too, unless the potential's way in to it has a hump that would hinder it. A lower start behind such a hump is noted, or listed as a reaction if it binds by over 1.8 eV. Each search's energies count from the lowest, in DFT, of a few forms of the layer alone, among them any lower one that it had itself made. These reactions were searched, unless a note says otherwise: the sort that is fastest on the clean face and up to two others, at the roomiest places that the layer leaves, and the likeliest of a few sorts of attack on the inhibitor. For each, the precursor was lowered into the layer from up to 22 starts, held with its bonds half made, and annealed. The lowest structures were climbed to saddles, or scanned along those bonds. Where the top was low, the precursor was also drawn back out by stages, to look for a higher point on its way in. DFT then converged the best path's top and its products, but didn't follow the path between them. A saddle has a negative curvature in DFT along the reacting bonds, and may have soft unstable motions besides. Where none was reached, the top is a structure that springs held, without the springs' energy, which can lie above or below the true saddle. Where the way in has a top too, the values are for the one whose free energy at 500 K is estimated to be higher, and each rate takes whichever is higher by its own method and temperature. A second learned potential also annealed some of the best structures, and its structure is used where DFT found that clearly lower. A lower pose or path, or another reaction altogether, may exist.", "warnings": "The optimiser's points go through the program's interface for dynamics, which can warn of a trajectory's energy whenever the search jumps to an unrelated structure. A real change of electronic state at a given structure shows against its single point, and is then listed as a doubt.", "states": "All of these are r²SCAN+rVV10's, unless a key names another method. An atom's number is its place in the cell, and a bonded neighbour is any atom within about 1.3 times the sum of the covalent radii, which at a saddle can be a mere contact. Energies count from the surface before the step, with any arriving gas far away. The dipole is the whole cell's, and is positive where its positive end is on top. The room above a site is the mean distance to the inhibitors' nearest heavy atom from points 1.5, 3 and 4.5 Å above it, each counted up to 6 Å. Positions are those of the precursor and the atoms that hold it, with the vacuum along +z.", "rates": "Rates are by transition-state theory, from each named method's energies on r²SCAN+rVV10's structures, with a value for each temperature. The spread is the range of the methods' logarithms. rev-vdW-DF2 and optB88-vdW are close kin, so their agreement shows little. Gases are ideal, with their translation, rigid rotation, symmetry number and spin. Vibrations from the clean face are r²SCAN+rVV10's harmonic ones for the same sort of state without the inhibitor, so they leave out any entropy that crowding takes. Estimated vibrations come from a rule of ours, which turns a gas's rigid motions into soft vibrations and is fitted to calculated ones, so their prefactors are only typical ones. On 919 calculated states, most of them outside that fit, it misses the free energy's thermal part by 12% on average (about 13-fold in a rate at 280 °C), and by far more with bulky ligands, so it's shifted to match a like calculated state where there is one. Every site is taken to cover 0.2 nm², to match the calculated one, to ignore its neighbours and to trap each molecule that strikes it while it's empty. Desorption follows from that by detailed balance. “At once” marks a constant over kT/h, about 10¹³ s⁻¹, where this theory fails and no spread is given. A reaction's rate is how fast an unreacted site is converted for good, if that were its only reaction. A product can fall back until its by-product leaves, or until a further step uses it up, which is assumed to take a second. Only the time that a site spends unreacted is counted, so a rate can exceed that step's. The rate includes the wait for a molecule, so it can't exceed the collisions, and methods that all reach that limit may still differ on the barrier. Tunnelling, other conformers and a weakly bound molecule's free gliding are left out, so the spread isn't the whole error. These are single steps on an ideal face, and not rates of growth."}, "known_errors": ["This method's transition states missed our check against measurements: r²SCAN+rVV10 put 18 of 19, mostly of small molecules on silicon and metals, lower against the gas than experiments do, and was off by 0.38 eV on average (76% of their mean size, or 3.7 decades in a rate at 250 °C), and rev-vdW-DF2 by 0.30 eV (59%). A second check judged r²SCAN+rVV10's mean errors by pass marks that we fixed beforehand. Its measurements are mostly of small molecules, and its desorptions mostly of weakly bound ones, near 200 K. The 55 free-energy barriers to desorption from metals were 22% off, mostly too high, which passes, but is no better than guessing one value for all (rev-vdW-DF2 was 30% off, mostly too low, and misses). Without Au and Ag r²SCAN+rVV10's error is 32%, which would miss. The 31 on bare oxides and graphite were 18% off, which passes (rev-vdW-DF2 was 29% off, and misses). The 20 prefactors of desorption were 1.5 decades off, mostly too high, which only just passes, but is no better than guessing one value for all. The 16 free-energy barriers to a first reaction on metals were 26% off, mostly too low, which misses (rev-vdW-DF2 was 26% off, mostly too low, and misses). The 14 free-energy barriers to a layer's decomposition on metals were 51% off, mostly too high, which misses, and is no better than guessing one value for all (rev-vdW-DF2 was 50% off, and misses). The worst was four times too high, in a perfect layer that left its fragments no free site, and 3 more layers gave no value. The 10 chances that a precursor reacts at a collision were 4.2 decades off, too high in 8, which misses, and is no better than guessing one value for all (rev-vdW-DF2 was 4.0 decades off, too high in 8, and misses). About half of those references are our estimates from the dose that saturates a face, whereas the calculation is for its best site. The 12 chances that H₂ or CH₄ reacts at a collision with a metal were 1.6 decades off, too high in 12, which passes (rev-vdW-DF2 was 1.0 decades off, too high in 10, and passes). The 43 full layers' densities were 27% off, which misses. On metals the outcome was right for 42 of 43 molecules that react on heating, and 18 of 27 that leave whole, which misses. Another 5 of its slowest cases hadn't ended. No rate was checked for a precursor of Mo, Ru or Hf, on a native oxide, or for any precursor on a layer.", "The layer is one packing in a small periodic cell, on an ideal slab, and a missing molecule repeats in every cell. A real layer has a range of gaps, and boundaries and dirt, and can spread aside to make room. A co-reactant can also change it, as by hydrolysing a silane's remaining ligands. So these numbers don't say whether a real film grows. No barrier in a layer has been checked against a measurement.", "Forty cases on layers were searched again, from another seed and with twice the effort. In r²SCAN+rVV10, 76 bound states moved by 0.06 eV on average (5% of the binding), and three were lower by 0.2 to 0.9 eV. 126 reactions' tops moved by 0.15 eV (13% of their mean distance from the gas's level): 12 were lower by 0.2 to 1.3 eV, and 14 higher by 0.2 to 1.0. So the fastest rate at 250 °C moved over a hundredfold on 17 of 75 faces. Both searches share their potentials and their rules for sites, and can miss the same path.", "Outside the rates, energies are electronic ones, extrapolated to no smearing, with no zero-point, thermal or entropy terms and no spin–orbit coupling. They hold for this slab and coverage, and the slab's size wasn't varied for this case.", "These are calculated steps on ideal slabs, and no forecast of whether or where a film grows, even where the methods agree. A rule that we built on such steps called 22 of 50 published cases of selective deposition rightly (44%), where always saying “no selectivity” gets 25."], "on_the_full_layer": {"doubts": ["Some of these results are doubtful; see the notes after them."], "the_layer_alone": {"room_above_the_roomiest_site_Å": 2.9, "work_function_eV": 1.55, "dipole_e_Å": 0.93}, "binding": {"notes_on_the_results": {"doubts": ["No sound bound state of the whole precursor was found."]}}, "reactions": [{"sort": "scission of its Ru–O bond", "equation": "RuO₄ → RuO₃* + O*"}], "not_searched": ["No further reaction was searched, since in the learned potential the precursor reacts freely with the face itself."], "rates": {"celsius": [150, 250, 350], "gas_pressure_Pa": 10, "log10_collisions_with_a_site_per_second": [4.3, 4.3, 4.2], "reactions": [{"equation": "RuO₄ → RuO₃* + O*"}]}, "notes_on_the_results": {"doubts": ["The program warned of the electronic state or energy of the layer alone (density in vacuum)."]}}, "on_the_layer_with_one_molecule_missing": {"doubts": ["Some of these results are doubtful; see the notes after them."], "the_layer_alone": {"room_above_the_roomiest_site_Å": 3.1, "work_function_eV": 1.69, "dipole_e_Å": 0.81}, "binding": {"doubts": ["Some of these results are doubtful; see the notes after them."], "value": {"quantity": "adsorption energy of the whole precursor, which is negative where it binds", "eV": {"r²SCAN+rVV10": -7.4, "optB88-vdW": -6.66, "rev-vdW-DF2": -6.17}, "agreement": "The slab's 3 methods with dispersion agree on the sign, and span 1.23 eV, or 17% of r²SCAN+rVV10's value."}, "held_by": "bonding of its O to the face's Ti", "shortest_distances_Å": {"its O to the face's Ti": 1.78}, "height_of_its_Ru_above_the_undisturbed_layer's_highest_heavy_atom_Å": -1.8, "bader_charge_of_the_bound_molecule_e": -2.17, "notes": ["optB88-vdW's values are less sure, since the program warned of the bound precursor and the layer alone (density in vacuum).", "rev-vdW-DF2's values are less sure, since the program warned of the bound precursor and the layer alone (density in vacuum)."], "notes_on_the_results": {"doubts": ["The program warned of the electronic state or energy of the bound precursor (density in vacuum)."]}}, "reactions": [{"sort": "scission of its Ru–O bond", "equation": "RuO₄ → RuO₃* + O*", "outcome": "DFT relaxed its product. The proposed top lay beyond that, and DFT found no saddle or crest near it.", "doubts": ["Some of these results are doubtful; see the notes after them."], "values": [{"quantity": "reaction energy with all the products on the surface, from the layer and the gas apart", "eV": {"r²SCAN+rVV10": -8.97, "optB88-vdW": -7.96, "rev-vdW-DF2": -7.46}, "agreement": "The slab's 3 methods with dispersion agree on the sign, and span 1.51 eV, or 17% of r²SCAN+rVV10's value."}], "notes": ["optB88-vdW's values are less sure, since the program warned of the reaction's top, the products on the surface and the layer alone (density in vacuum).", "rev-vdW-DF2's values are less sure, since the program warned of the reaction's top, the products on the surface and the layer alone (density in vacuum)."], "states": [{"state": "the products on the surface", "energy_eV": -8.97, "lengths_Å": {"Ru231–O233": 2.05, "O233–Ti139": 1.76}, "height_of_its_Ru_above_the_undisturbed_layer's_highest_heavy_atom_Å": -2.6, "bonded_neighbours_Å": {"Ti139": "O233 1.76, N144 2.07, N145 2.15, N141 2.16, N142 2.20, N119 2.43", "Ru231": "N142 1.98, O234 2.02, O233 2.05, O232 2.06, O235 2.08", "O233": "Ti139 1.76, Ru231 2.05"}, "bader_charges_e": {"Ti139": 2.02, "Ru231": 1.22, "O233": -1.02}, "work_function_eV": 2.37, "dipole_e_Å": 0.11}], "positions_Å": {"the products on the surface": "N119 8.02 4.01 10.23; Ti136 6.61 6.69 12.65; Ti137 9.40 8.07 12.66; Ti139 8.01 3.96 12.66; Ti140 10.73 5.33 12.68; N141 6.00 4.66 12.28; N142 8.67 6.02 12.30; N144 7.35 2.02 12.32; N145 10.03 3.31 12.31; Ru231 8.82 5.97 14.27; O232 9.51 7.91 14.40; O233 8.10 4.06 14.41; O234 10.73 5.36 14.44; O235 6.83 6.57 14.37"}, "notes_on_the_results": {"doubts": ["No top was located before its product, and none is given. A constrained structure beyond that product stands in for one in its rates, which would be about the same without it.", "The program warned of the electronic state or energy of the products on the surface (density in vacuum).", "Bonds that the equation doesn't show have changed in the products on the surface (Ru231–O232 and Ru231–O235 parted), and its energy includes that."]}}], "not_searched": ["No further reaction was searched, since in the learned potential the precursor reacts freely with the face itself."], "note_on_the_rates": "The bound precursor hardly leaves at these temperatures, so its metal is taken up however slowly it then reacts.", "rates": {"celsius": [150, 250, 350], "gas_pressure_Pa": 10, "log10_collisions_with_a_site_per_second": [4.3, 4.3, 4.2], "the_whole_molecule": {"vibrations": "estimated", "entropy_of_adsorption_J_per_mol_K_at_250_C_and_1_bar": -187, "desorption": {"log10_prefactor_per_second_at_250_C": 17.8, "arrhenius_activation_energy_eV_at_250_C": {"r²SCAN+rVV10": 7.38, "rev-vdW-DF2": 6.15, "optB88-vdW": 6.63}, "log10_rate_constant_per_second": {"r²SCAN+rVV10": [-70.1, -53.3, -41.9], "rev-vdW-DF2": [-55.5, -41.4, -31.9], "optB88-vdW": [-61.2, -46.1, -35.9], "spread": [14.6, 11.9, 10.0]}}, "log10_share_of_sites_taken_if_it_did_not_react": {"r²SCAN+rVV10": [0.0, 0.0, 0.0], "rev-vdW-DF2": [0.0, 0.0, 0.0], "optB88-vdW": [0.0, 0.0, 0.0], "spread": [0.0, 0.0, 0.0]}}, "reactions": [{"equation": "RuO₄ → RuO₃* + O*", "note": "A constrained structure stands in for its transition state, so its rate is rough.", "vibrations": "from the clean face and estimated", "log10_chance_that_a_colliding_molecule_reacts_before_it_leaves": {"r²SCAN+rVV10": [0.0, 0.0, 0.0], "rev-vdW-DF2": [0.0, 0.0, 0.0], "optB88-vdW": [0.0, 0.0, 0.0], "spread": [0.0, 0.0, 0.0]}, "log10_rate_per_site_per_second": {"r²SCAN+rVV10": [4.3, 4.3, 4.2], "rev-vdW-DF2": [4.3, 4.3, 4.2], "optB88-vdW": [4.3, 4.3, 4.2], "spread": [0.0, 0.0, 0.0]}}]}, "notes_on_the_results": {"doubts": ["The program warned of the electronic state or energy of the layer alone (density in vacuum)."]}}, "run_times": ["annealing of the layer with the learned potential PET-MAD and D3(BJ), 2 runs (230 to 244 atoms): 786 to 928 s each on 16 vCPUs (AMD EPYC).", "search for the precursor's poses on the layer with the learned potential PET-MAD and D3(BJ), 2 runs (235 to 249 atoms): 1,258 to 1,605 s each on 16 vCPUs (AMD EPYC).", "search for the precursor's reaction in the layer with the learned potential PET-MAD and D3(BJ), 2 runs (235 to 249 atoms): 3,400 to 4,104 s each on 16 vCPUs (AMD EPYC).", "r²SCAN+rVV10 relaxation of a molecule in the DFT code, with the learned potential PET-MAD choosing the steps (5 atoms): 27 s on 8 vCPUs (AMD EPYC).", "r²SCAN+rVV10 single point of a molecule in the DFT code, with a search for lower electronic states (5 atoms): 35 s on 8 vCPUs (AMD EPYC).", "r²SCAN+rVV10 relaxation, with the learned potential PET-MAD choosing the steps, 6 runs (230 to 249 atoms): 218 to 1,041 s each on 16 vCPUs (AMD EPYC, Intel Xeon).", "anneals by molecular dynamics, and relaxations with a learned potential, and not DFT, 4 runs (235 to 249 atoms): 173 to 221 s each on one shared H100.", "r²SCAN+rVV10 single point, with a search for lower electronic states, 7 runs (230 to 249 atoms): 1,368 to 5,993 s each on 16 vCPUs (AMD EPYC, Intel Xeon).", "r²SCAN+rVV10 relaxation, with the learned potential PET-MAD choosing the steps (249 atoms): 2,998 s on 32 vCPUs (Intel Xeon).", "r²SCAN+rVV10 single point, with a search for lower electronic states, 2 runs (235 to 249 atoms): 1,033 to 2,220 s each on 32 vCPUs (Intel Xeon).", "r²SCAN+rVV10 search for a saddle in the DFT code, with the learned potential PET-MAD choosing the steps, 2 runs (235 to 249 atoms): 2,814 to 13,870 s each on 16 vCPUs (AMD EPYC, Intel Xeon).", "rev-vdW-DF2 single point, with a search for lower electronic states, 7 runs (230 to 249 atoms): 322 to 2,283 s each on 16 vCPUs (AMD EPYC, Intel Xeon).", "optB88-vdW single point, with a search for lower electronic states, 7 runs (230 to 249 atoms): 564 to 2,463 s each on 16 vCPUs (AMD EPYC, Intel Xeon).", "rev-vdW-DF2 single point of a molecule in the DFT code, with a search for lower electronic states (5 atoms): 14 s on 8 vCPUs (AMD EPYC).", "optB88-vdW single point of a molecule in the DFT code, with a search for lower electronic states (5 atoms): 13 s on 8 vCPUs (AMD EPYC).", "a run of the DFT code that needed more memory (235 atoms): 2,047 s on 16 vCPUs (Intel Xeon)."]}